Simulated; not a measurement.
{"formula": "AcH2Br", "space_group": "P-3m1", "property": "one free layer's structure and bands, and the energy to peel it off the crystal", "method": {"name": "r²SCAN+rVV10, with HSE06 for the gap that is marked so", "program": "dft", "known_error": "In our tests its exfoliation energies lay within the wide scatter of measurements for three crystals and 35% under the one measurement for a fourth, the gaps of 11 monolayers were on average a fifth narrower than tunnelling spectra give on a substrate (which itself narrows them), and the ionisation energies of three dichalcogenides were within 0.15 eV of the usual values on a substrate, so that with the narrow gaps their affinities came out 0.4 to 0.6 eV too large, while wide-gap BN's ionisation energy was 1.5 eV too small. Those tests were all without HSE06."}, "notes": ["The layer's other figures leave out spin–orbit coupling.", "The shortest contact between the crystal's layers is Br–Br.", "The layer was relaxed with about 14 Å of vacuum between its images, keeping its symmetry, and wasn't tested for distortions or unstable vibrations. Its cell is converged to about 0.3% by its stress, with any steps made between relaxations in fixed cells.", "The space group and the ground state are the bulk crystal's, as are the sizes of the errors in the later notes, though their warnings about the method hold for the layer too.", "The remaining notes are on the crystal's structure and ground state.", "The gap in r²SCAN+rVV10 is typically 20 to 30% too narrow, by our tests."], "caution": "Some of these results are doubtful; see the notes after them.", "values": {"exfoliation_energy_meV_per_Å2": 12.1, "exfoliation_energy_meV_per_atom": 23, "layer_band_gap_eV": 3.29, "layer_gap_is_direct": false, "layer_least_direct_gap_eV": 3.91, "layer_valence_top_at": "Γ", "layer_conduction_bottom_at": "K", "layer_band_gap_hse06_eV": 3.76, "layer_band_gap_with_spin_orbit_eV": 3.3, "layer_ionisation_energy_eV": 6.74, "layer_electron_affinity_eV": 3.45, "layer_magnetic_order": "none", "layer_thickness_between_outermost_nuclei_Å": 7.67, "layer_strain_when_freed_percent": 0.0, "layer_spacing_in_the_crystal_Å": 10.74, "shortest_contact_between_layers_Å": 3.92}, "structure": {"free_layer": {"layer_group_in_its_standard_setting": "p-3m1", "cell": {"a": 4.219, "b": 4.219, "gamma": 120.0}, "columns": ["element", "x", "y", "height_Å"], "atoms": [["Ac", 0.3333, 0.6667, -1.807], ["Ac", 0.6667, 0.3333, 1.807], ["H", 0.0, 0.0, -1.562], ["H", 0.6667, 0.3333, -0.705], ["H", 0.3333, 0.6667, 0.705], ["H", 0.0, 0.0, 1.562], ["Br", 0.6667, 0.3333, -3.836], ["Br", 0.3333, 0.6667, 3.836]], "relaxed_in": "r²SCAN+rVV10"}, "bulk_crystal": {"cell": {"a": 4.219, "c": 10.735}, "sites": [["Ac", "2d", "1/3", "2/3", 0.1682], ["H", "2c", 0, 0, 0.1456], ["H", "2d", "1/3", "2/3", 0.9344], ["Br", "2d", "1/3", "2/3", 0.6432]], "relaxed_in": "r²SCAN+rVV10", "starting_structure": "a calculated one from the Alexandria database"}}, "ground_state": {"method": "r²SCAN+rVV10", "program": "dft", "energy_above_hull_meV_per_atom": 0, "magnetic_order": "none"}, "notes_on_the_results": {"notes": ["Where the edges lie is less sure than the gap, since other valleys may come close.", "In HSE06, by the DFT code, at the same positions and without spin–orbit coupling, the layer's gap is 3.76 eV, indirect by 0.57 eV. The crystal's gap in HSE06 is 3.70 eV.", "In the DFT code's r²SCAN+rVV10, the layer's gap is 3.30 eV with spin–orbit coupling and 3.29 eV without."]}, "run_times": {"this_property": ["r²SCAN+rVV10 single point, 7 runs (8 atoms): from 7 s to 15 s (both of those: 108 k-points) on 4 vCPUs (AMD EPYC), summing to 70 s.", "r²SCAN+rVV10 relaxation in a fixed cell, 3 runs (8 atoms): from 30 s (108 k-points, 2 steps) to 38 s (36 k-points, cell with vacuum, 5 steps) on 4 vCPUs (AMD EPYC), summing to 99 s.", "r²SCAN+rVV10 single point with band energies, 4 runs (8 atoms, 36 k-points, cell with vacuum): from 11 s (bands at 17 k-points) to 17 s (bands at 33 k-points) on 4 vCPUs (AMD EPYC), summing to 57 s.", "HSE06 single point with band energies, 2 runs (8 atoms, bands at 2 k-points): 13 s (25 k-points, cell with vacuum) and 14 s (36 k-points) on 16 vCPUs (AMD EPYC).", "r²SCAN+rVV10+SOC single point with band energies (8 atoms, 25 k-points, bands at 11 k-points, cell with vacuum): 35 s on 16 vCPUs (AMD EPYC).", "Together these used 32 vCPU-minutes."]}}